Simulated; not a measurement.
{"formula": "Na5PaO5", "space_group": "C2/m", "property": "refractive index and optical absorption", "method": {"name": "r²SCAN by independent particles, moved to HSE06's gap, without excitons, local fields, phonons or spin–orbit coupling", "program": "dft", "known_error": "In our tests on 54 crystals with direct gaps over 1.2 eV, it missed the refractive index measured below the gap by 3% on average, while Abbe numbers were about a quarter too high, and absorption near the edge was often only half the measured."}, "notes": ["If p, d or f levels of Pa form a band edge, spin–orbit coupling mixes them, which can brighten a weak or forbidden transition, though not one that parity forbids, and can shrink the spread between polarisations. r²SCAN misplaces the f levels of Pa, so the transitions from or to them are unreliable.", "The onsets share the error of HSE06's gap. In our three tests on gaps that end in an empty f level, HSE06 without spin–orbit coupling lay 0 to 1.1 eV above the measured optical gap.", "The remaining notes are on the crystal's structure and ground state.", "Few compounds of Pa have been made, so a missing competing phase is likelier than usual.", "Where empty 5f levels set the gap, that in r²SCAN can be far narrower than a hybrid functional's, and we haven't tested it against measurement.", "With spin–orbit coupling a gap in r²SCAN is usually too narrow, so it needn't be nearer the real one than the gap without."], "caution": "Some of these results are doubtful; see the notes after them.", "values": {"refractive_index_at_long_wavelengths": 1.72, "electronic_permittivity": 2.96, "refractive_index_at_589_nm": 1.75, "refractive_index_at_589_nm_by_polarisation": {"along b": 1.73, "along a": 1.76, "perpendicular to the ab plane": 1.77}, "birefringence_at_long_wavelengths": 0.034, "birefringence_at_589_nm": 0.034, "abbe_number": 32, "onset_of_direct_absorption_at_1_per_μm_eV": 4.58, "onset_above_band_gap_eV": 0.56, "onset_of_direct_absorption_at_10_per_μm_eV": 5.52, "direct_absorption_at_589_nm_per_μm": 0, "efficiency_of_an_ideal_solar_cell_0.5_μm_thick_by_direct_absorption_percent": 0.0}, "structure": {"cell": {"a": 11.064, "b": 4.599, "c": 6.623, "beta": 108.7}, "sites": [["Na", "2a", 0, 0, 0], ["Na", "4i", 0.296, 0, 0.1643], ["Na", "4i", 0.3179, 0, 0.6441], ["Pa", "2c", 0, 0, 0.5], ["O", "2d", 0, 0.5, 0.5], ["O", "4i", 0.1395, 0, 0.3358], ["O", "4i", 0.1504, 0, 0.8059]], "relaxed_in": "r²SCAN", "starting_structure": "a calculated one from the Alexandria database"}, "ground_state": {"method": "r²SCAN", "program": "dft", "energy_above_hull_meV_per_atom": 0, "magnetic_order": "none"}, "notes_on_the_results": {"notes": ["Every transition is moved up by 1.08 eV, which makes the least direct gap 4.07 eV, as in HSE06. The band gap in HSE06 is 4.02 eV, and without phonons nothing is absorbed between the two.", "The transition across r²SCAN's least direct gap, at Γ, is weak: its Kane energy 2|p|²/m is 0.09 eV, as a mean over polarisations. The first transition at that point whose mean Kane energy is 1 eV or more lies 1.36 eV higher.", "Direct absorption that is under 1 per μm, but can still matter in a thick piece, begins at the least direct gap of 4.07 eV.", "Some polarisation reaches 1 per μm at 4.39 eV, and at 4.89 eV all of them do, a spread of 0.50 eV. The first polarisation lies at 54° from c and the last along b, 90° apart.", "Up to 11 eV, the mean ε₂, smoothed by 0.1 eV, has peaks of 2.8 at 6.0 eV, 3.5 at 7.2 eV, 4.1 at 8.4 eV and 4.1 at 9.0 eV.", "Spin–orbit coupling, which is left out, narrows the least direct gap by 0.29 eV, and may move the onsets by as much."]}, "run_times": {"this_property": ["HSE06 single point with band energies (11 atoms, 60 k-points, bands at 4 k-points): 45 s on 16 vCPUs (AMD EPYC).", "r²SCAN single point with independent-particle optics (11 atoms, 120 k-points, 60-point k-mesh for the optics, 91 bands, k·p interpolation between the k-points): 52 s on 4 vCPUs (Intel Xeon).", "r²SCAN single point with independent-particle optics (11 atoms, 120 k-points, 1 k-point for the optics, 31 empty bands): 20 s on 4 vCPUs (Intel Xeon).", "Together these used 17 vCPU-minutes."]}}